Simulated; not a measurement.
{"formula": "Mn3Ni2RhAs3", "space_group": "Amm2", "property": "magnetic ground state among collinear orders", "method": {"name": "r²SCAN", "program": "dft", "known_error": "On metals of V to Ni other than oxides and halides in our tests, it told rightly whether a magnet has a net moment or is an antiferromagnet in 82 of 96, made strong magnets' net moments 14% too large on average, and gave moments to 13 of 22 that have no magnetic order. Its competing phases and elements may have used any of our builds. Put on one zero, their energies agreed within 0.13 meV per atom in nine of ten, but about one magnetic run in fifty ended in another state."}, "notes": ["The moments are spins alone, and a site's is that within a sphere whose radius is about 0.4 of its atom's shortest bond.", "A label such as Mn1 counts that element's sites, in the structure's order.", "Plain r²SCAN's moments in the antiferromagnetic metals that we tested were about right where the measured ones are large, but 1 to 2 μB too high where those are about 2 μB or less. Plain r²SCAN also gives moments, small or large, to many metals that have no magnetic order.", "r²SCAN's large moments on Mn made several metals' volumes over 5% too large in our tests."], "caution": "Some of these results are doubtful; see the notes after them.", "values": {"magnetic_order": "antiferromagnetic", "kind_of_order_is_decided_in_this_method": true, "net_moment_μB_per_formula_unit": 0.0, "site_moments_μB": {"Mn1": [3.78, -3.78], "Mn2": [3.87, -3.87]}, "list_of_orders": [{"order": "the ground state's order (spins opposed in all of the Mn1–Mn2 pairs at 3.26 Å, all at 3.28 Å and all of the Mn1–Mn1 pairs at 3.71 Å)", "energy_meV_per_magnetic_atom": -6.2}, {"order": "parallel spins", "energy_meV_per_magnetic_atom": 0}, {"order": "spins opposed in none of the Mn1–Mn2 pairs at 3.26 Å, none at 3.28 Å and half of the Mn1–Mn1 pairs at 3.71 Å", "energy_meV_per_magnetic_atom": 12.2}]}, "structure": {"cell": {"a": 3.728, "b": 10.681, "c": 6.378}, "sites": [["Mn", "2a", 0, 0, 0], ["Mn", "4d", 0, 0.2022, 0.3719], ["Ni", "4e", 0.5, 0.1256, 0.7099], ["Rh", "2b", 0.5, 0, 0.3348], ["As", "2a", 0, 0, 0.601], ["As", "4e", 0.5, 0.1693, 0.0709]], "relaxed_in": "r²SCAN", "starting_structure": "a calculated one, made by putting other elements into a structure from the Materials Project or the Crystallography Open Database and relaxing it with the learned potential PET-OMat"}, "ground_state": {"method": "r²SCAN", "program": "dft", "energy_above_hull_meV_per_atom": 14}, "notes_on_the_results": {"notes": ["By their coarse meshes of k-points, the list's energies can be several meV off.", "Spins are opposed in all of the Mn1–Mn2 pairs at 3.21 Å and in all at 3.28 Å.", "This is the lowest state found from ten collinear starts. The list's distances and energies, per Mn, are from rougher runs with fewer k-points, on the structure relaxed from parallel spins. With the two compared states relaxed and with the full k-points, this state lies 18.6 meV per Mn below parallel spins. The list leaves out further states, from +17.3 up.", "This order ends lower than in the list, after a relaxation that strains the crystal by up to 1.1% and shifts atoms by up to 0.05 Å."]}}